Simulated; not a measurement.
{"kind": "the pinning of a ferroelectric domain wall by a point defect", "material": "HfO₂", "phase": "the polar orthorhombic phase (Pca2₁), with its long axis a, its polar and spacer layers of oxygen stacked along b, and its polar axis c. Its non-polar parent is taken as the cubic fluorite", "condition": "on its own relaxed lattice", "wall": "180° wall on (010), with the tetragonal pattern reversed and the polar layers in register, which is locally Pbca", "domains": "B is A under the operation (a,b,−c) about a cation's site of the cubic fluorite. The tetragonal pattern is the oxygen columns' alternating shift along a.", "route": "As the wall moves, the threefold oxygens pass through the cations' plane, into the next tetrahedron along c. A layer that is half switched shears towards the monoclinic phase, and isn't counted as a form of this wall.", "defect": "F in place of O, with a charge of +1", "site": "at (0.25, 0.75, 0.25) of the non-polar parent's cell. The oxygen's site has 3 cation neighbours in A and 3 in B", "method": "Plane-wave PAW DFT at 0 K, with no applied field and no zero-point energy, in our DFT code, whose builds are named with the runs below. The main method is r²SCAN+rVV10, on whose forces the structures were relaxed. The periodic cell has 168 sites and two walls, and is 35 Å long. Its vectors are held at the clean cell's, midway through a step. The defect repeats every 7.3 Å along the wall, one to 53 Å², and every energy is for that area. A uniform background balances its charge, with no correction. Its images make a charged sheet, whose field can attract a wall that is more polarisable than a domain. One wall was put at 4 places, 5.0 Å apart. At each, the defect began on its own site, wherever the switching had carried that, and its diffusion wasn't searched. Deep in a domain the defect lies 12.5 Å or more from either wall. Each time DFT relaxed it, the learned potential PET-MAD then relaxed 11 shaken copies, and DFT tried the lowest other forms that it found, and those from the wall's other places, if any. PET-MAD also relaxed up to 12 starts each time with one nearby oxygen moved by about 1 Å. DFT tried up to three low forms from those, and any like forms from the other places, short of a hop, which lowered none of the structures. Switching carries the defect along, and a wall that leaves it behind wasn't calculated. A wall's stated distance leaves out any slide or lean of under a fifth of a step. At its lowest place, the host's moves and any empty site count from a clean cell whose wall lies only about there, which can shift them by 0.1 Å or more. A climbing elastic band joins each place to the next. It began on the clean wall's path, and on another too where PET-MAD found a lower one from other orders of the moving rows. The values in r²SCAN, PBEsol, LDA and HSE06 are single points on the main method's structures, stretched to each one's own lattice, which tend to agree better than separate relaxations would. Our DFT code's energies are on a shifted 2×2×1 k-mesh, at a cutoff of 540 eV (510 in HSE06). Its search for lower electronic states was on for each of those points, which were closed shells, without spin.", "numerical_checks": "For 55 cases in AlN, GaN and ZnO, a cell of 1.5 or 2 times the area, with longer columns, changed 54 bindings by 0.012 eV on average (7% of their mean size, and 0.15 eV at most, though some under 0.04 eV rose by half or more), and one by 0.22 eV, or 46% (GaN's N vacancy with a charge of +3, which took another form in the wider cell). But the barrier through the defect, less the clean wall's, fell in 46 of the 47 that have one, on average by about 100% of its mean size, and in nine enough to change its sign. For three defects in PbTiO₃, at 2.25 times the area, those two changes were 27% and 87%. For six at HfO₂'s Pbca wall, at twice the area, they were 7% and 104%, and for a charged vacancy the second changed sign. At another of HfO₂'s (010) walls three bindings fell by 8 to 38%, most for a charged vacancy that had held the wall partway through a step. So barriers, and such bindings, hold only for the cell that is named. Other walls of fluorites, and the niobates, hadn't been compared so. In 16 cases VASP's bindings on the same structures differed by 4% on average. Three times as many shaken copies changed none of 15 defects in AlN, HfO₂ and PbTiO₃ by over 1 meV, but shakes can miss a lower form altogether. Only fluorites can have had such starts, and the method says if they did. ", "series": ["The 180° wall on (010), with the tetragonal pattern reversed and the polar layers in register, which is locally Pbca, moving so that the threefold oxygens pass through the cations' plane, into the next tetrahedron along c, in HfO₂, on its own relaxed lattice, with a defect at (0.25, 0.75, 0.25) of the non-polar parent's cell, in a supercell of 168 sites, changing the defect", "The 180° wall on (010), with the tetragonal pattern reversed and the polar layers in register, which is locally Pbca, moving so that the threefold oxygens pass through the cations' plane, into the next tetrahedron along c, with F in place of O, with a charge of +1, at (0.25, 0.75, 0.25) of the non-polar parent's cell, in a supercell of 168 sites, changing the crystal"], "lab_check": "No measured wall energy, barrier or binding energy was found for HfO₂ or ZrO₂, so these values are unchecked. Of the first twelve 180° walls calculated in Hf₀.₅Zr₀.₅O₂, the main method's lowest is the one that is locally Pbca, which is the one that has been imaged (PMC8814215). That is a weak test, since earlier calculations agree. A preprint's line scans find more La at two of HfO₂'s walls than in the domains (arXiv:2603.15041), and our mark, set beforehand, was that La paired with a vacancy binds by over 0.05 eV at more than half of the walls. It does so at four of the six that were calculated, one of them by only 0.07 eV, and the other two give no binding, since the vacancy hops. That too is weak, as it tests only a sign, and our rule for telling a hop was settled after those runs.", "frame": "The wall lies in the xy plane, with the domain A above it and B below, and a step moves it upwards, so that B grows. From the non-polar parent, A's cations are shifted against its anions towards +x, and B's towards −x, and at a 90° wall both towards +z as well. A row is a line of atoms along x.", "meanings": "The binding energy is how far the lowest of the wall's places lies below the defect deep in the domain that it prefers. It's about zero or negative for a defect that repels the wall. It's counted from the named site, and another may be far lower even in a domain. The highest climb is the largest rise from any place to a later one as the wall passes, where steps beyond those calculated are taken to have the clean barrier.", "binding_energy_eV": {"r²SCAN+rVV10": 0.0, "r²SCAN": 0.001, "PBEsol": 0.001, "LDA": 0.001, "HSE06": 0.001}, "energy_deep_in_B_less_that_deep_in_A_eV": {"r²SCAN+rVV10": 0.0, "r²SCAN": 0.0, "PBEsol": 0.0, "LDA": 0.0, "HSE06": 0.0}, "clean_wall's_barrier_eV": {"r²SCAN+rVV10": 0.826, "r²SCAN": 0.856, "PBEsol": 0.806, "LDA": 0.84, "HSE06": 0.93}, "barrier_of_the_step_through_the_defect_upwards_and_downwards_eV": {"r²SCAN+rVV10": [0.923, 0.86], "r²SCAN": [0.953, 0.885], "PBEsol": [0.901, 0.84], "LDA": [0.938, 0.878], "HSE06": [1.027, 0.959]}, "highest_climb_to_pass_the_defect_upwards_and_downwards_eV": {"r²SCAN+rVV10": [0.944, 0.943], "r²SCAN": [0.983, 0.982], "PBEsol": [0.922, 0.921], "LDA": [0.951, 0.95], "HSE06": [1.058, 1.057]}, "agreement": "Every method puts the defect's binding energy to the wall within 0.02 of zero. The methods agree on the sign of the barrier of the step through the defect, as the mean of its two directions, less the clean wall's, and span 9% of the largest value. The methods agree on the sign of the highest climb to pass the defect, in the harder direction, less the clean wall's barrier, and span 13% of the largest value.", "as_the_wall_passes": {"states": ["defect deep in A", "wall 7.5 Å below the defect", "top of band 1", "wall 2.5 Å below the defect", "top of band 2", "wall 2.5 Å above the defect", "top of band 3", "wall 7.5 Å above the defect", "defect deep in B"], "energies_eV": {"r²SCAN+rVV10": [0.0, 0.0, 0.91, 0.001, 0.924, 0.064, 0.944, 0.009, 0.0], "r²SCAN": [0.0, -0.001, 0.943, 0.0, 0.953, 0.068, 0.982, 0.01, 0.0], "PBEsol": [0.0, -0.001, 0.887, -0.001, 0.901, 0.061, 0.921, 0.009, 0.0], "LDA": [0.0, -0.001, 0.919, -0.001, 0.937, 0.059, 0.95, 0.008, 0.0], "HSE06": [0.0, -0.001, 1.018, 0.002, 1.029, 0.07, 1.057, 0.01, 0.0]}}, "in_r²SCAN+rVV10": {"clean_wall_energy_mJ_per_m2": -39, "single_domain": {"lattice_Å": {"a": 5.231, "b": 5.018, "c": 5.043}, "change_of_polarisation_as_the_wall_passes_by_Berry_phases_µC_per_cm2": 136.1}, "deep_in_A": {"F in place of O": {"distances_to_the_nearest_counter_ions_Å": [2.14, 2.27, 2.27, 3.26], "Bader_charge": -0.82}, "furthest_move_of_a_host_atom": "Hf, by 0.16 Å"}, "deep_in_B": {"F in place of O": {"distances_to_the_nearest_counter_ions_Å": [2.14, 2.27, 2.27, 3.26], "Bader_charge": -0.82}, "furthest_move_of_a_host_atom": "Hf, by 0.16 Å"}, "at_the_lowest_of_the_wall's_places": {"F in place of O": {"distances_to_the_nearest_counter_ions_Å": [2.14, 2.27, 2.27, 3.26], "Bader_charge": -0.82}, "furthest_move_of_a_host_atom": "Hf, by 0.16 Å"}}, "from_the_last_filled_level_to_the_first_empty_one_on_the_k-mesh_deep_in_A_deep_in_B_and_at_the_lowest_place_eV": {"about": "The charged sheet bends the bands across this cell, which can narrow these by 1 eV or more, and in a squat cell its images can widen them. So they're neither the crystal's gap nor a lone defect's level.", "r²SCAN+rVV10": [4.88, 4.88, 4.87], "HSE06": [5.97, 5.98, 5.96], "with_the_walls_and_no_defect": {"r²SCAN+rVV10": 5.1, "HSE06": 6.25}}, "structure_in_r²SCAN+rVV10": {"about": "The atoms within 3.9 Å of the defect at the lowest of the wall's places, in Å from it.", "atoms": ["F 0.000 0.000 0.000", "Hf -0.710 0.908 -1.807", "Hf -0.697 -1.876 1.063", "Hf 1.940 0.508 1.073", "O 0.606 -0.753 2.282", "O 0.030 2.550 -0.690", "O 0.030 -2.603 -0.667", "O 0.570 -0.676 -2.587", "O 0.589 1.844 1.954", "O -2.453 -1.249 0.014", "O 2.520 -1.238 0.035", "O -2.477 1.373 -0.690", "O 2.545 1.366 -0.661", "O -1.914 -0.576 2.365", "Hf 1.848 -2.099 -1.679", "O -1.954 -0.539 -2.649", "Hf -3.189 0.483 1.005", "O -1.938 2.053 1.969", "Hf -0.671 0.818 3.357", "Hf -0.668 3.430 1.007", "O 0.591 1.939 -3.081"]}, "run_times": ["r²SCAN+rVV10 relaxation of the unit cell in our DFT code, with starts or steps proposed by the learned potential PET-MAD, and its Berry phases (12 atoms): 73 s on 8 vCPUs (AMD EPYC).", "r²SCAN+rVV10 relaxations and elastic bands of a clean wall in our DFT code, with starts or steps proposed by the learned potential PET-MAD (84 atoms): 2,595 s on 8 vCPUs (AMD EPYC).", "r²SCAN+rVV10 single points in our DFT code, with a search for lower electronic states, 2 runs (84 to 168 atoms): 558 to 1,245 s each on 8 vCPUs (AMD EPYC).", "r²SCAN+rVV10 relaxations and elastic bands of the clean wall in the defect's cell, in our DFT code, with starts or steps proposed by the learned potential PET-MAD (168 atoms): 2,444 s on 16 vCPUs (AMD EPYC).", "r²SCAN+rVV10 relaxations of the defect with the wall at one place, in our DFT code, with starts or steps proposed by the learned potential PET-MAD, 6 runs (168 atoms): 219 to 476 s each on 16 vCPUs (AMD EPYC 9755, Intel Xeon, Intel Xeon 6975P-C).", "r²SCAN+rVV10 relaxations in our DFT code, where the defect's forms at the wall's places differed, from each other's: 23 s on 16 vCPUs (Intel Xeon).", "a search by the learned potential PET-MAD for forms of the defect with one anion moved far, and r²SCAN+rVV10 relaxations in our DFT code of any low ones, 6 runs: 103 to 248 s each on 16 vCPUs (AMD EPYC, AMD EPYC 9755, Intel Xeon, Intel Xeon Platinum 8488C).", "r²SCAN+rVV10 elastic bands of one step of the wall, in our DFT code, with starts or steps proposed by the learned potential PET-MAD, 3 runs (168 atoms): 1,001 to 2,027 s each on 16 vCPUs (AMD EPYC, Intel Xeon).", "r²SCAN relaxation of the unit cell in our DFT code, with starts or steps proposed by the learned potential PET-MAD, and its Berry phases (12 atoms): 61 s on 8 vCPUs (AMD EPYC).", "r²SCAN single points in our DFT code, with a search for lower electronic states (168 atoms): 1,211 s on 8 vCPUs (AMD EPYC).", "PBEsol relaxation of the unit cell in our DFT code, with starts or steps proposed by the learned potential PET-MAD, and its Berry phases (12 atoms): 63 s on 8 vCPUs (AMD EPYC).", "PBEsol single points in our DFT code, with a search for lower electronic states (168 atoms): 417 s on 8 vCPUs (AMD EPYC).", "LDA relaxation of the unit cell in our DFT code, with starts or steps proposed by the learned potential PET-MAD, and its Berry phases (12 atoms): 55 s on 8 vCPUs (AMD EPYC).", "LDA single points in our DFT code, with a search for lower electronic states (168 atoms): 275 s on 8 vCPUs (AMD EPYC).", "HSE06 relaxation of the unit cell in our DFT code, with starts or steps proposed by the learned potential PET-MAD (12 atoms): 63 s on 8 vCPUs (AMD EPYC).", "HSE06 single points in our DFT code, with a search for lower electronic states (168 atoms): 107 s on one H200.", "r²SCAN+rVV10 single points in our DFT code, with a search for lower electronic states (168 atoms): 1,406 s on 16 vCPUs (AMD EPYC).", "r²SCAN single points in our DFT code, with a search for lower electronic states (168 atoms): 5,042 s on 16 vCPUs (Intel Xeon).", "PBEsol single points in our DFT code, with a search for lower electronic states (168 atoms): 1,117 s on 16 vCPUs (Intel Xeon Platinum 8259CL).", "LDA single points in our DFT code, with a search for lower electronic states (168 atoms): 709 s on 16 vCPUs (Intel Xeon).", "HSE06 single points in our DFT code, with a search for lower electronic states (168 atoms): 196 s on one H100."]}